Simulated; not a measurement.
{"material": "amorphous Ta₇₅Ti₂₅ oxide", "nominal_atomic_percent": {"O": 70.37, "Ta": 22.22, "Ti": 7.41}, "how_its_cells_were_made": "The learned potential PET-MAD-S 1.6 cooled 6 melts of about 99 atoms (starting temperature 4000 to 4400 K) at 88 to 96 K/ps, with its pressure corrected to DFT's, to 45% of their starting temperature, and then to 300 K in a few ps. VASP, in r²SCAN+rVV10 without spin, then relaxed each glass's atoms and volume at 0 K. Springs kept the hot anions from pairing. So fast a quench leaves more disorder than a real glass has, and the composition may really crystallise or unmix.", "cell": "Number 5 of 6. One cell's values scatter about the glass's.", "atoms_in_the_cell": {"O": 71, "Ta": 22, "Ti": 8}, "structure": {"method": "A learned potential's quench, last relaxed in r²SCAN+rVV10 by our DFT code.", "cubic_cell_side_angstrom": 10.866, "positions_angstrom": {"O": [[10.72, 2.37, 5.82], [9.68, 4.73, 5.21], [6.74, 1.31, 7.89], [6.49, 8.62, 4.41], [1.12, 9.98, 2.85], [5.87, 1.9, 0.01], [8.76, 2.82, 1.07], [8.79, 10.75, 3.34], [3.62, 5.73, 5.99], [2.29, 9.66, 5.49], [6.79, 4.86, 2.38], [10.08, 1.82, 9.52], [3.59, 8.64, 3.3], [8.05, 10.36, 5.64], [1.47, 3.97, 4.79], [0.64, 7.2, 9.5], [5.8, 9.82, 6.9], [6.91, 7.67, 10.43], [5.25, 9.64, 1.35], [2.22, 1.3, 4.61], [1.65, 2.11, 10.61], [1.3, 7.38, 1.69], [5.45, 2.01, 5.54], [10.6, 4.57, 8.0], [6.92, 4.61, 10.56], [9.51, 8.16, 4.94], [10.55, 4.29, 10.59], [7.53, 6.4, 5.91], [0.74, 3.25, 2.2], [5.86, 4.2, 7.28], [6.69, 1.49, 2.83], [4.79, 6.81, 1.39], [1.17, 9.62, 0.1], [2.07, 5.22, 0.09], [7.6, 10.83, 0.83], [6.51, 10.16, 9.35], [3.9, 2.85, 9.24], [4.58, 3.42, 3.57], [9.19, 1.02, 7.16], [4.4, 4.19, 1.07], [7.97, 2.26, 5.22], [1.28, 2.41, 7.86], [8.17, 5.95, 8.5], [5.21, 6.54, 3.86], [4.82, 5.22, 9.42], [10.23, 0.78, 0.95], [3.02, 7.78, 10.49], [4.36, 8.14, 5.8], [7.74, 8.51, 7.43], [10.37, 6.94, 6.79], [8.92, 6.32, 0.59], [9.15, 10.25, 8.94], [3.46, 3.38, 6.61], [0.89, 8.82, 7.62], [10.7, 10.38, 5.43], [9.59, 4.79, 2.69], [7.28, 8.14, 2.23], [3.22, 0.81, 7.26], [9.78, 9.06, 0.11], [3.75, 0.77, 2.54], [2.38, 5.22, 8.31], [3.05, 5.78, 2.96], [5.57, 6.84, 7.77], [4.48, 10.77, 4.74], [8.5, 3.6, 7.35], [9.82, 2.01, 3.52], [1.47, 7.36, 4.86], [3.37, 9.14, 8.19], [1.21, 10.83, 9.03], [3.87, 0.23, 10.08], [9.57, 8.36, 2.4]], "Ta": [[1.97, 2.56, 5.97], [10.62, 3.69, 3.91], [7.72, 10.43, 7.72], [9.36, 0.89, 5.13], [0.38, 8.56, 5.88], [2.73, 1.38, 9.12], [8.33, 8.97, 3.83], [5.09, 1.6, 3.72], [6.57, 6.19, 9.36], [10.14, 2.62, 7.82], [0.91, 5.4, 9.42], [5.35, 8.15, 2.55], [6.8, 2.68, 6.67], [3.93, 9.99, 6.58], [0.08, 2.65, 0.58], [6.33, 7.85, 6.34], [3.29, 6.86, 4.59], [8.28, 4.69, 1.34], [9.1, 5.64, 6.77], [2.71, 10.5, 3.7], [5.71, 0.03, 10.8], [1.88, 8.8, 9.33]], "Ti": [[4.87, 4.97, 2.69], [10.46, 10.72, 10.11], [8.38, 1.1, 1.89], [0.34, 8.85, 1.62], [4.09, 4.85, 7.57], [5.16, 3.62, 10.47], [2.8, 6.55, 1.0], [8.42, 8.03, 0.69]]}}, "density": {"method": "The volume that VASP's r²SCAN+rVV10 gave after the learned potential's quench.", "known_error": "It was 4% from the measured density (root mean square) in 45 oxide glasses and dense films.", "g_per_cm3": 7.12}, "thermal_conductivity": {"method": "Calculated by the harmonic theory of Allen and Feldman, in r²SCAN+rVV10 without spin, by our plane-wave PAW DFT code. That relaxed the cell's atoms again at its volume, to 0.003 eV/Å, and found its force constants by perturbation theory, at 500 eV and Γ. They were interpolated to 4×4×4 wavevectors, with the long-ranged forces of the Born charges. A mode's diffusivity sums its couplings to the others by the heat flux, and we gave that sum's delta function a Gaussian's standard deviation of 1.1 meV, which is four spacings of the lower half of the modes. The modes have Bose–Einstein statistics, and the structure is frozen at every temperature. Anharmonicity, the long free paths of sound waves, any electrons' heat and a film's interfaces are left out.", "known_error": "It usually reads low, and it failed its check on films. For about 55 bulk oxide glasses at room temperature, it gave a median 0.8 of the measured value, and 0.65 to 1.1 for eight in ten. About a quarter of those were measured as diffusivities, which we multiplied by our own heat capacities. For 19 oxide and nitride films the median was 0.8 too, but that range was 0.5 to 1.6, and it predicted the changes between one laboratory's films no better than assuming none. In–Zn and In–Ga–Zn oxides read 0.45 to 0.75, and no oxide of Hf or Zr could be checked. Other temperatures are nearly unchecked, and the cold values can be much lower still, as Si₃N₄'s was at 100 K.", "at_300_k_w_per_m_k": 0.82, "along_x_y_and_z_at_300_k_w_per_m_k": [0.808, 0.826, 0.826], "by_temperature_w_per_m_k": {"100 K": 0.388, "150 K": 0.543, "200 K": 0.662, "250 K": 0.752, "300 K": 0.82, "400 K": 0.91, "500 K": 0.964, "600 K": 0.998}}, "dielectric_response": {"method": "Perturbation theory in r²SCAN+rVV10 by our DFT code, on a shifted 2×2×2 mesh, with the ions' part from the harmonic modes at Γ. One soft mode can dominate that part in a cell.", "known_error": "These weren't themselves checked against measurements. In 356 oxide cells both constants were a median 2% above those of a method in VASP, whose static constant erred by about 25% against measured oxides. That one was 1.6 to 1.8 times too high for five of nine films with much La or Zr, and only 0.4 to 0.6 of the four highest measured constants, those of Nb₂O₅, SrTa₂O₆, LaLuO₃ and a bismuth borate.", "electronic_dielectric_constant": 4.84, "static_dielectric_constant": 23.2, "mean_born_charges_e": {"O": -2.59, "Ta": 6.38, "Ti": 5.49}}, "run_times": ["r²SCAN+rVV10 relaxation, perturbation theory with a field and Allen–Feldman sums in our DFT code (101 atoms): 704 s on 16 vCPUs (AMD EPYC)."]}